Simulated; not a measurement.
{"material": "amorphous SiO₂/largely crystalline HfO₂ with an oxide layer of 50% Lu and 50% Pm", "family": "dipole layers between amorphous silica and largely crystalline hafnia", "design": {"dopant": "Lu", "codopant": "Pm", "share": 50}, "added_cations_1e14_per_cm2": {"Lu": 3.63, "Pm": 3.63}, "method": "Learned potentials made this structure. NEP89 quenched the two films, and PET-MAD relaxed them, and then, with every mass set to 25 u, melted the middle of the stack at 5000 K, held it at 3200 K for 4.5 ps, cooled it to 1400 K in 9 ps and then to 100 K, and relaxed it. r²SCAN in our DFT code at 500 eV (PAW, Γ point, dipole correction) then relaxed it for up to 12 steps, towards 0.12 eV/Å. Atoms tagged 0 stayed where the potentials put them, and those tagged 2 moved as one body. The undoped stacks' and crystalline oxides' values were calculated beforehand in our DFT code, with the same PAW files. A threshold shift is the vacuum step of a blank, which is the same stack with a layer of HfO₂, less this stack's. The learned potential is poor for open 4f shells, so it melted La in place of Pm, and only the DFT relaxation tells the two apart. There Pm is trivalent, with its 4f electrons held in the core, so their levels are left out of the gap.", "check_against_measurements": "This method missed its check: for six elements, differences between mean shifts were 0.32 V off, where 0.25 was allowed and predicting no change gives 0.44. That supports a large change's direction, and not its size. The other quantities are unchecked. No measured shift was compared for Lu. No measured shift was compared for Pm.", "limits": "There is no silicon channel, gate metal or fixed charge, and the layer was put at the interface by hand. The potentials have no explicit long-range electrostatics. PET-MAD's energies favour large dipoles more than r²SCAN's do, so it probably exaggerates differences between layers. The slab's free faces can set its gap. The melt's height is fixed by an assumed volume for each oxide, which the added thickness mostly repeats.", "note": "This is one small glass. Its step scatters from glass to glass by 0.6 to 1.2 V, depending on the layer, so only the mean of many is a prediction. A state's shares are as our DFT code divides it among the atoms, and another division would give other shares.", "caution": "Some of these results are doubtful; see the notes after them.", "zero_of_the_shifts": "The blank only adds HfO₂ to HfO₂, which should shift nothing, yet its vacuum step lies 0.26 ± 0.05 V from that of the stack with no layer, for an unknown cause. So the zero of these shifts is unsure by about that much, and those from the blank were mostly more negative than the measured ones.", "threshold_shift_of_all_cells_V": {"mean": -0.48, "standard_error": 0.073, "cells": 127, "mean_from_the_stack_with_no_layer": -0.215}, "r2SCAN": {"vacuum_step_hafnia_less_silica_eV": -0.595, "slab_gap_eV": 3.913, "highest_filled_state_shares": {"O": 0.91, "Si": 0.01, "Hf": 0.0, "Pm": 0.03, "Lu": 0.04}, "lowest_empty_state_shares": {"O": 0.58, "Si": 0.2, "Hf": 0.01, "Pm": 0.05, "Lu": 0.15}, "threshold_shift_V": -0.178, "largest_force_left_eV_per_angstrom": 0.08, "dopants": {"Lu": {"effective_coordination_number": 5.13, "oxygen_bond_angstrom": 2.209, "share_of_its_oxygens_on_Si": 0.75, "share_of_its_oxygens_on_Hf": 0.4}, "Pm": {"effective_coordination_number": 4.66, "oxygen_bond_angstrom": 2.307, "share_of_its_oxygens_on_Si": 0.76, "share_of_its_oxygens_on_Hf": 0.24}}, "Si_O_Si_bridges": 37, "oxygens_on_one_Si": 22, "O_O_bonds": 0}, "structure_from_the_learned_potentials": {"cell_angstrom": [10.5, 10.5, 29.0], "elements": "O O O O O O Si O O O O Si O Si O O O O O O Si Si O O O Si O O Si Si O O Si O O O Si Si O O O Si O Si O Si O O O O O Si Si Si O O Si Si O Si O Si O Si O O O Si O O O Si O O O Hf O O O Hf Hf Hf O O O Hf Hf O O O O O O O O O O O Hf O O Hf O Hf O Hf O O Hf Hf O O Hf O O Hf Hf Hf O O O O O Hf Hf Hf O O O O O O Hf O O O Hf Hf O O Hf Hf O O O Pm Pm O O Lu O O O O Lu O O Lu Pm O O Lu Pm O", "tags": "10001101011011010100010001101011110100110100101110011000110110110010001012112222121121221212222111111221211221212112211222212111121221121112221211111111111111111111", "positions_angstrom": [[3.891, 8.908, 14.605], [0.661, 9.747, 8.093], [6.392, 0.08, 5.828], [7.056, 6.276, 7.718], [9.092, 7.176, 15.545], [6.766, 4.036, 9.568], [3.548, 4.322, 8.34], [1.006, 8.507, 15.302], [1.014, 5.761, 5.47], [1.418, 9.72, 10.676], [5.328, 0.537, 13.504], [2.032, 4.522, 5.769], [3.262, 7.272, 11.488], [6.868, 10.178, 9.642], [0.21, 8.219, 5.975], [8.618, 2.276, 9.495], [8.786, 9.761, 6.818], [3.422, 5.513, 9.454], [6.623, 9.384, 8.242], [3.448, 2.837, 8.987], [7.683, 5.137, 8.649], [10.331, 7.873, 16.264], [4.848, 4.446, 7.371], [6.923, 8.059, 5.893], [3.56, 4.6, 5.117], [10.445, 5.751, 9.357], [7.929, 0.181, 12.786], [0.083, 6.417, 7.882], [1.943, 9.526, 9.158], [8.781, 2.547, 7.842], [8.408, 10.021, 9.982], [7.79, 1.104, 16.597], [3.866, 5.16, 15.129], [3.574, 3.579, 15.491], [0.452, 0.403, 5.715], [10.009, 2.586, 12.298], [10.4, 6.648, 6.271], [6.131, 1.59, 6.396], [0.061, 4.293, 9.962], [5.79, 9.603, 18.133], [1.228, 3.154, 5.32], [2.641, 6.845, 10.073], [7.602, 1.926, 6.955], [0.953, 1.858, 6.281], [0.993, 6.631, 10.282], [5.069, 4.354, 5.764], [8.747, 5.923, 9.664], [10.077, 8.833, 17.601], [6.76, 2.112, 11.646], [2.431, 1.623, 6.891], [10.278, 2.245, 7.335], [9.996, 3.062, 13.84], [7.033, 2.482, 10.062], [3.51, 1.493, 8.083], [5.62, 2.829, 5.444], [5.017, 1.381, 7.549], [6.425, 0.546, 12.294], [8.582, 9.308, 13.546], [8.871, 6.285, 5.785], [4.059, 0.029, 14.549], [2.67, 8.077, 8.971], [7.275, 6.494, 6.126], [7.47, 8.192, 13.422], [9.138, 0.868, 15.711], [2.263, 4.556, 7.381], [8.531, 4.134, 7.71], [6.38, 1.221, 9.353], [10.399, 9.663, 6.648], [6.222, 5.468, 5.371], [3.064, 0.186, 8.892], [5.342, 5.032, 14.441], [7.186, 9.444, 6.707], [7.799, 9.238, 19.596], [4.101, 10.309, 23.87], [4.151, 6.821, 20.244], [9.404, 7.992, 19.688], [9.338, 2.662, 21.869], [7.598, 7.869, 23.825], [7.604, 10.312, 23.873], [5.849, 3.91, 23.453], [5.791, 2.923, 19.778], [7.6, 1.252, 22.348], [10.016, 9.193, 12.755], [7.357, 1.479, 20.2], [4.099, 2.616, 23.82], [0.666, 0.196, 18.34], [4.104, 6.496, 22.347], [9.351, 0.132, 22.059], [2.322, 1.564, 18.018], [4.098, 5.059, 23.878], [5.658, 4.22, 18.129], [2.344, 2.656, 21.868], [0.604, 5.056, 23.883], [9.346, 7.91, 21.867], [5.853, 0.133, 22.056], [7.648, 4.7, 16.542], [2.471, 6.891, 18.365], [9.26, 6.419, 18.395], [2.364, 2.883, 19.745], [4.096, 9.358, 19.917], [9.345, 1.073, 18.651], [5.853, 9.161, 23.445], [5.846, 2.66, 21.865], [4.087, 5.519, 18.621], [7.599, 5.061, 23.882], [9.513, 2.864, 19.658], [7.203, 5.353, 11.928], [0.594, 2.614, 23.823], [9.348, 3.911, 23.457], [5.9, 8.19, 19.734], [5.852, 5.38, 22.063], [4.093, 4.051, 20.115], [7.601, 6.499, 22.353], [2.473, 9.486, 17.909], [4.056, 1.495, 20.091], [2.354, 9.158, 23.446], [0.604, 6.493, 22.35], [7.385, 0.407, 18.476], [5.864, 6.78, 18.322], [2.36, 7.905, 21.861], [7.593, 2.618, 23.826], [4.108, 7.867, 23.818], [9.352, 5.384, 22.071], [2.392, 8.265, 19.799], [4.1, 1.247, 22.345], [0.717, 5.455, 18.598], [0.632, 6.771, 20.206], [0.597, 9.305, 19.871], [0.767, 1.495, 20.114], [0.609, 7.864, 23.817], [7.698, 3.95, 19.698], [2.352, 5.378, 22.06], [9.352, 9.163, 23.451], [5.728, 1.678, 18.147], [9.362, 4.579, 13.728], [0.602, 10.305, 23.876], [7.435, 5.482, 18.403], [4.1, 0.26, 18.344], [7.576, 6.795, 20.24], [2.349, 0.13, 22.057], [0.6, 1.246, 22.35], [2.35, 3.91, 23.453], [0.144, 0.903, 16.369], [5.853, 7.909, 21.861], [4.238, 0.724, 16.039], [10.003, 0.483, 11.125], [6.06, 3.079, 15.999], [2.627, 0.605, 14.027], [8.935, 9.916, 15.022], [9.037, 4.54, 11.604], [0.758, 3.267, 14.797], [9.958, 3.942, 17.908], [8.935, 2.121, 14.668], [2.868, 6.248, 14.433], [2.773, 7.638, 16.233], [6.019, 9.991, 11.079], [0.704, 6.428, 16.67], [2.163, 1.979, 15.714], [5.876, 6.677, 12.834], [0.635, 4.034, 20.141], [4.058, 5.915, 16.582], [9.564, 5.144, 15.818], [1.864, 8.516, 13.027], [2.392, 4.317, 18.255]]}, "structure_after_r2SCAN": {"cell_angstrom": [10.5, 10.5, 29.0], "elements": "O O O O O O Si O O O O Si O Si O O O O O O Si Si O O O Si O O Si Si O O Si O O O Si Si O O O Si O Si O Si O O O O O Si Si Si O O Si Si O Si O Si O Si O O O Si O O O Si O O O Hf O O O Hf Hf Hf O O O Hf Hf O O O O O O O O O O O Hf O O Hf O Hf O Hf O O Hf Hf O O Hf O O Hf Hf Hf O O O O O Hf Hf Hf O O O O O O Hf O O O Hf Hf O O Hf Hf O O O Pm Pm O O Lu O O O O Lu O O Lu Pm O O Lu Pm O", "tags": "10001101011011010100010001101011110100110100101110011000110110110010001012112222121121221212222111111221211221212112211222212111121221121112221211111111111111111111", "positions_angstrom": [[4.582, 8.484, 14.364], [0.661, 9.747, 8.093], [6.392, 0.08, 5.828], [7.056, 6.276, 7.718], [9.814, 6.742, 15.331], [6.736, 4.016, 9.526], [3.548, 4.322, 8.34], [1.696, 8.094, 14.976], [1.014, 5.761, 5.47], [1.564, 9.651, 10.617], [5.904, 0.327, 13.55], [2.032, 4.522, 5.769], [3.276, 7.344, 11.399], [6.964, 10.216, 9.581], [0.21, 8.219, 5.975], [8.674, 2.345, 9.519], [8.786, 9.761, 6.818], [3.441, 5.513, 9.442], [6.623, 9.384, 8.242], [3.448, 2.837, 8.987], [7.683, 5.137, 8.649], [11.076, 7.448, 15.993], [4.848, 4.446, 7.371], [6.923, 8.059, 5.893], [3.56, 4.6, 5.117], [10.473, 5.755, 9.333], [8.351, -0.053, 12.668], [0.083, 6.417, 7.882], [1.997, 9.48, 9.074], [8.781, 2.547, 7.842], [8.527, 10.118, 9.746], [8.588, 0.921, 16.389], [4.802, 4.597, 14.977], [4.469, 3.048, 15.346], [0.452, 0.403, 5.715], [10.699, 2.231, 11.987], [10.4, 6.648, 6.271], [6.131, 1.59, 6.396], [0.242, 4.264, 9.781], [6.586, 9.232, 17.879], [1.228, 3.154, 5.32], [2.649, 6.846, 10.018], [7.602, 1.926, 6.955], [0.953, 1.858, 6.281], [1.014, 6.639, 10.243], [5.069, 4.354, 5.764], [8.799, 5.853, 9.648], [10.874, 8.393, 17.342], [7.099, 1.982, 11.667], [2.431, 1.623, 6.891], [10.278, 2.245, 7.335], [10.82, 2.688, 13.531], [7.095, 2.5, 10.087], [3.51, 1.493, 8.083], [5.62, 2.829, 5.444], [5.017, 1.381, 7.549], [6.844, 0.397, 12.247], [9.013, 9.056, 13.432], [8.871, 6.285, 5.785], [4.692, -0.407, 14.44], [2.687, 8.031, 8.848], [7.275, 6.494, 6.126], [7.904, 7.944, 13.344], [9.897, 0.538, 15.493], [2.263, 4.556, 7.381], [8.531, 4.134, 7.71], [6.394, 1.254, 9.389], [10.399, 9.663, 6.648], [6.222, 5.468, 5.371], [3.064, 0.186, 8.892], [6.338, 4.474, 14.455], [7.186, 9.444, 6.707], [8.609, 8.837, 19.293], [4.908, 9.939, 23.597], [4.937, 6.448, 19.976], [10.206, 7.588, 19.411], [10.144, 2.292, 21.595], [8.404, 7.499, 23.551], [8.41, 9.941, 23.599], [6.655, 3.54, 23.179], [6.578, 2.529, 19.52], [8.406, 0.881, 22.074], [10.4, 9.008, 12.575], [8.123, 1.071, 19.93], [4.905, 2.246, 23.546], [1.45, -0.215, 18.119], [4.91, 6.126, 22.073], [10.157, -0.238, 21.785], [3.069, 1.178, 17.801], [4.904, 4.689, 23.605], [6.463, 3.846, 17.901], [3.15, 2.286, 21.594], [1.41, 4.686, 23.609], [10.152, 7.54, 21.594], [6.659, -0.237, 21.782], [8.482, 4.242, 16.36], [3.26, 6.492, 18.06], [10.086, 5.974, 18.136], [3.163, 2.499, 19.492], [4.893, 8.957, 19.657], [10.132, 0.667, 18.408], [6.659, 8.791, 23.171], [6.653, 2.289, 21.591], [4.881, 5.135, 18.39], [8.405, 4.691, 23.609], [10.336, 2.482, 19.372], [7.622, 4.963, 11.919], [1.4, 2.244, 23.55], [10.154, 3.541, 23.184], [6.698, 7.816, 19.456], [6.658, 5.01, 21.789], [4.892, 3.672, 19.871], [8.407, 6.129, 22.079], [3.215, 9.097, 17.714], [4.855, 1.118, 19.832], [3.16, 8.788, 23.172], [1.411, 6.123, 22.077], [8.174, 0.032, 18.222], [6.654, 6.406, 18.053], [3.166, 7.535, 21.587], [8.399, 2.248, 23.552], [4.914, 7.497, 23.545], [10.158, 5.014, 21.797], [3.176, 7.862, 19.511], [4.906, 0.877, 22.072], [1.544, 5.06, 18.325], [1.453, 6.387, 19.924], [1.364, 8.913, 19.634], [1.552, 1.121, 19.867], [1.415, 7.494, 23.544], [8.52, 3.538, 19.413], [3.158, 5.008, 21.787], [10.158, 8.792, 23.177], [6.499, 1.294, 17.875], [10.106, 4.168, 13.498], [1.408, 9.935, 23.602], [8.223, 5.103, 18.169], [4.867, -0.152, 18.102], [8.377, 6.405, 19.961], [3.155, -0.24, 21.783], [1.406, 0.876, 22.076], [3.156, 3.54, 23.179], [0.907, 0.49, 16.116], [6.659, 7.538, 21.587], [4.825, 0.216, 15.936], [10.151, 0.237, 11.008], [6.924, 2.67, 15.906], [3.256, 0.168, 13.881], [9.478, 9.583, 14.904], [9.412, 4.121, 11.466], [1.61, 2.884, 14.447], [10.844, 3.493, 17.601], [9.804, 1.699, 14.359], [4.008, 5.677, 14.073], [3.504, 7.1, 15.805], [6.273, 9.915, 11.061], [1.51, 6.018, 16.34], [2.894, 1.612, 15.571], [6.435, 6.284, 13.032], [1.434, 3.67, 19.874], [4.829, 5.464, 16.363], [10.349, 4.698, 15.585], [2.235, 8.753, 12.806], [3.208, 3.911, 17.992]]}, "notes_on_the_results": {"known_limit": "Where our DFT code holds a lanthanide's 4f shell in the core, it uses pslibrary's PAW files with an added f projector. That projector was set by agreement with VASP, so a repeat in VASP isn't wholly independent. "}, "run_times": ["melt and quench of 2 cells with the learned potential PET-MAD, 64 runs (164 atoms): 2,799 to 5,466 s each on 4 vCPUs (AMD EPYC, Intel Xeon).", "r²SCAN relaxation in our DFT code, 128 runs (164 atoms): 192 to 1,588 s each on 16 vCPUs (AMD EPYC, Intel Xeon).", "HSE06 single point in our DFT code, 4 runs (164 atoms): 889 to 1,066 s each on 16 vCPUs (Intel Xeon)."]}